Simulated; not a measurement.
{"fragment": "Al(CH3)2ClI", "formula": "AlC2H6ClI", "face": "γ-TiAl(110)", "about": "Part of a network of reactions for the thermal atomic layer deposition of TiAl on itself. The slab was cut from the crystal at rev-vdW-DF2's lattice (a = 2.808, c = 4.064 Å), and is 8.4 Å thick, with its lowest 57% of atoms held and Al outermost. Its indices are those of the usual four-atom cell, whose a is √2 times that one. In rev-vdW-DF2 it had the lowest surface energy, by only 1 to 3%, of 8 endings of 5 low-index faces that aren't polar, each in its smallest cell, at chemical potentials midway between those of the film's equilibria with its two neighbouring solids. In rev-vdW-DF2's tests of this slab with Cl, CO and an adatom, a finer k-mesh than the energies' moved an energy of adsorption by up to 0.02 eV (1.3%), a wider cell (where the site was the same) by 0.02 eV (1.4%), and more held layers by 0.09 eV (6.0%), where the percentages are of those energies' mean size. The film is taken to be this form of the crystal, though it may grow in another, or be amorphous. The clean slab has no moment in rev-vdW-DF2, but r²SCAN+rVV10 has a magnetic state that is 5 meV an atom lower, which isn't used.", "method": "Plane-wave PAW DFT. rev-vdW-DF2 made the structures and vibrations, from starts that learned potentials proposed, and r²SCAN+rVV10, optB88-vdW and RPBE are single points on those structures. optB88-vdW is close kin to rev-vdW-DF2, so their agreement shows little, and RPBE has no dispersion, so it binds large fragments too weakly. A star marks what is adsorbed. Each fragment is alone in its cell on a clean face, where a film that grows is crowded and rough. Energies are electronic, with no zero-point energy unless they say so. The slab is Al48Ti36, with its lowest 48 atoms held, in a cell of 1.37 nm² by 27.5 Å, with a dipole correction. Its k-mesh is 2×2 shifted for structures and 3×3 for energies, which are extrapolated from a Gaussian smearing of 0.2 eV. Each energy had a search for lower electronic states. rev-vdW-DF2's also tested for a magnet, and the other methods have spin only where it found one. Free molecules and solids were relaxed in rev-vdW-DF2 too, in cells and meshes of their own, and each method has one cutoff for them and the slab. Atoms count as bonded within 1.22 times the sum of their covalent radii plus 0.1 Å, and hollows of different stacking aren't told apart. Wavenumbers are with the slab held still, so by the reduced mass the stretch of a bond to one of its atoms is too low, by up to about half where that atom is much the lighter.", "search": "The learned potential PET-MAD relaxed 112 starts, which were made by docking it at random sites. It then tried 96 changes to the lowest. Another learned potential relaxed 144 more starts. DFT relaxed 5 of the proposed structures.", "known_errors": ["Against 9 binding energies of H, O and small molecules on Ru, Rh and Ir, derived from measurements, the mean absolute error was 0.33 eV (29% of the mean size) in rev-vdW-DF2, 0.49 (43%) in r²SCAN+rVV10, 0.33 (29%) in optB88-vdW and 0.29 (25%) in RPBE. In rev-vdW-DF2, all of them were too strong. RPBE's error is mostly that of NH₃ and two alkanes, which it binds too weakly or not at all. In rev-vdW-DF2, 7 differences between them of over 0.2 eV (0.61 on average) were 25% off, and 100% had the right sign. So rev-vdW-DF2 missed our pass mark (0.2 eV and 25%, with differences under 50% off and 85% right in sign). Trends between faces are barely tested. No measured case had a halogen, a precursor or a large ligand, or was on Mo or a compound.", "In all 26 whole reactions that were checked against tabulated enthalpies (of metal halides, carbonyls and RuO₄), all four methods put the way from the gaseous precursor to the film too far uphill, by a mean 1.6 to 1.9 eV a molecule (47% to 57% of the mean size). Their spread doesn't show this error, and how it's shared among the steps is unknown.", "A random 75 early fragments were searched again, about three times as hard and from another seed. In rev-vdW-DF2 that found a state over 0.1 eV lower (3% of a mean formation energy) in 6 of them, by at most 0.8 eV. The larger ones among them had had about 50 to 65 starts on PET-MAD, where later ones have 112."], "first_starts_that_became_something_else_on_PET-MAD": {"Al(CH3)2Cl* + I*": 36, "Al(CH3)2I* + Cl*": 11, "Al(CH3)2* + Cl* + I*": 5, "Al(CH3)I* + CH3* + Cl*": 1}, "formation_energy_eV": {"reaction": "Al(solid) + 2 CH4(g) + HCl(g) + HI(g) → Al(CH3)2ClI* + 2 H2(g)", "rev-vdW-DF2": -2.43, "r²SCAN+rVV10": -2.47, "optB88-vdW": -2.82, "RPBE": -1.42, "range": "1.40 eV, 61% of their mean size (0.39 eV without RPBE)", "signs": "agree"}, "in_rev-vdW-DF2": {"bonded": "Cl to 1 Al; I to 1 Al", "bonds_to_the_slab_Å": {"Cl10–Al(s)": [2.42], "I11–Al(s)": [2.81]}, "own_bonds_Å": {"Al1–C2": 1.96, "Al1–C6": 1.96, "Al1–Cl10": 2.31, "Al1–I11": 2.72}, "bader_charge_e": -0.87, "bader_charges_e": {"Al1": 2.24, "C2": -0.71, "C6": -0.73, "Cl10": -0.89, "I11": -0.75}, "work_function_eV": {"clean": 4.29, "with_it": 4.6}, "largest_move_of_a_slab_atom_Å": 0.2, "wavenumbers_cm-1": "19 27 36 56 72 84 102 112 122 131 134 154 186 226 298 558 591 617 674 695 708 1176 1186 1394 1399 1402 1408 2914 2932 2986 2991 3001 3016", "poses_and_their_eV_above_it_on_the_structures_mesh": [["Cl to 1 Al; I to 1 Al", 0.0], ["Cl to 1 Al; I to 1 Al", 0.05], ["Al to 2 Al and 2 Ti; C to 1 Al; Cl to 1 Al and 2 Ti; I to 2 Al and 2 Ti", 0.43]], "structure_Å": "Al1 0.00 0.00 3.86; C2 -0.22 -0.74 5.65; H3 -0.19 -1.84 5.65; H4 0.57 -0.39 6.33; H5 -1.19 -0.44 6.08; C6 -0.01 1.91 3.41; H7 -1.01 2.34 3.58; H8 0.70 2.46 4.04; H9 0.26 2.11 2.36; Cl10 -1.61 -1.08 2.59; I11 2.35 -1.05 2.98; Al(s) -1.57 -0.90 0.18; Al(s) 2.35 -0.91 0.17"}, "run_times": ["a search for a fragment's poses with the learned potential PET-MAD (95 atoms): 763 s on 16 vCPUs (AMD EPYC).", "relaxations with a learned potential, and not DFT (95 atoms): 24 s on one shared H100.", "rev-vdW-DF2 relaxation of a slab, 6 runs (84 to 95 atoms): 24 to 571 s each on 16 vCPUs (AMD EPYC, Intel Xeon).", "rev-vdW-DF2 single point on a slab, with a search for lower electronic states, 3 runs (84 to 95 atoms): 22 to 315 s each on 16 vCPUs (AMD EPYC).", "r²SCAN+rVV10 single point on a slab, with a search for lower electronic states, 2 runs (84 to 95 atoms): 122 to 731 s each on 16 vCPUs (AMD EPYC, Intel Xeon).", "optB88-vdW single point on a slab, with a search for lower electronic states, 2 runs (84 to 95 atoms): 37 to 68 s each on 16 vCPUs (AMD EPYC).", "RPBE single point on a slab, with a search for lower electronic states, 2 runs (84 to 95 atoms): 27 to 44 s each on 16 vCPUs (AMD EPYC).", "rev-vdW-DF2 force constants of an adsorbate by finite differences in the DFT code, 2 runs (95 atoms): 477 to 776 s each on 16 vCPUs (AMD EPYC)."]}